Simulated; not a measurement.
{"formula": "Ag2PbNpI8", "space_group": "P-1", "property": "Bader charges", "method": {"name": "r²SCAN+U (U = 1 eV on Np), with Bader's analysis of the density", "program": "our DFT code", "known_error": "In our tests on over 100 crystals, our DFT code's and VASP's mean charges of an element differed by 0.01 e in the median, and by about 0.3 e at most, in perchlorates, where our DFT code's match a calculation with all the electrons."}, "notes": ["Sites are numbered by element in the order of the structure's list, and are given only where an element's atoms differ by 0.05 e or more.", "A Bader charge is not an oxidation state: in a salt it's usually smaller, and in an alloy it also counts how the atoms share the space.", "Our own script averages the atoms' charges, and gives any maximum of the density on a bond between two like atoms of a non-metal or metalloid to those atoms.", "The values leave out spin–orbit coupling.", "The remaining notes are on the crystal's structure and ground state.", "The ground state's moments on neptunium are the spins alone, without the orbital moments that spin–orbit coupling brings. The real moments on neptunium, and their order, may be quite different, or they may vanish.", "r²SCAN+U can choose the wrong magnetic order, or give one to a crystal that really has none."], "caution": "The crystal's structure or ground state is in some doubt; see the notes after the results.", "structure": {"cell": {"a": 7.56, "b": 7.758, "c": 9.25, "alpha": 71.11, "beta": 89.86, "gamma": 79.89}, "sites": [["Ag", "2i", 0.4726, 0.3561, 0.1574], ["Pb", "1a", 0, 0, 0], ["Np", "1b", 0, 0, 0.5], ["I", "2i", 0.1056, 0.2571, 0.1957], ["I", "2i", 0.1267, 0.2314, 0.6698], ["I", "2i", 0.3644, 0.7615, 0.5448], ["I", "2i", 0.397, 0.7522, 0.0877]], "relaxed_in": "r²SCAN+U (U = 1 eV on Np)", "starting_structure": "a calculated one from the Alexandria database"}, "values": {"mean_charges_e": {"Ag": 0.36, "Pb": 1.03, "Np": 1.93, "I": -0.46}, "charges_of_unlike_sites_e": {"I1": -0.49, "I2": -0.49, "I3": -0.44, "I4": -0.41}, "mean_basin_volumes_Å3": {"Ag": 25.0, "Pb": 27.6, "Np": 21.6, "I": 49.9}}, "ground_state": {"method": "r²SCAN+U", "program": "our DFT code", "energy_above_hull_meV_per_atom": 34, "magnetic_order": "antiferromagnetic"}, "notes_on_the_results": {"notes": ["The remaining notes are on the crystal's structure and ground state.", "The spins lie 7.6 Å or more apart and hardly couple, so they would be paramagnetic at all but the lowest temperatures.", "The ground state's band edges weren't searched for again with spin–orbit coupling, so its gap with that may be too wide."]}, "run_times": {"this_property": ["Our DFT code, r²SCAN+U single point with Bader charges (24 atoms, 48 k-points, spin-polarised): 6.8 min on 16 vCPUs (Intel Xeon)."]}}